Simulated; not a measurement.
{"material": "amorphous SiO₂/largely crystalline HfO₂ with an oxide layer of Ba, at 10.9×10¹⁴ cations/cm²", "family": "thinner and thicker dipole layers between amorphous silica and largely crystalline hafnia", "design": {"dopant": "Ba", "codopant": null, "share": 50, "cations": 12}, "added_cations_1e14_per_cm2": {"Ba": 10.88}, "method": "Learned potentials made this structure. NEP89 quenched the two films, and PET-MAD relaxed them, and then, with every mass set to 25 u, melted the middle of the stack at 5000 K, held it at 3200 K for 4.5 ps, cooled it to 1400 K in 9 ps and then to 100 K, and relaxed it. r²SCAN at 500 eV (PAW, Γ point, dipole correction) then relaxed it for up to 12 steps, towards 0.12 eV/Å. Atoms tagged 0 stayed where the potentials put them, and those tagged 2 moved as one body. The undoped stacks' and crystalline oxides' values were calculated beforehand in the DFT code, with the same PAW files. A threshold shift is the vacuum step of a blank, which is the same stack with a layer of HfO₂, less this stack's. The blank's layer has as many cations as this one. What HSE06 adds to the blank is taken from a blank with eight. No cell was tested for whether bonds still join the silica to the hafnia.", "check_against_measurements": "At this dose the method failed its check. With La, Al and Y, mean shifts from the blank were 0.37 V off, where predicting no shift gives 0.29, though the three came out in the measured order. From the stack with no layer, which wasn't the check's zero, they were 0.20 V off. The measured values were interpolated or scaled from other doses, and the other elements and quantities are unchecked at this one. No measured shift was compared for Ba.", "limits": "There is no silicon channel, gate metal or fixed charge, and the layer was put at the interface by hand. The potentials have no explicit long-range electrostatics. PET-MAD's energies favour large dipoles more than r²SCAN's do, so it probably exaggerates differences between layers. The slab's free faces can set its gap. The melt's height is fixed by an assumed volume for each oxide, which the added thickness mostly repeats.", "note": "This is one small glass. Its step scatters from glass to glass by 0.6 to 1.2 V, depending on the layer, so only the mean of many is a prediction. A state's shares are as the DFT code divides it among the atoms, and another division would give other shares.", "zero_of_the_shifts": "The blank only adds HfO₂ to HfO₂, which should shift nothing, yet its vacuum step lies 0.41 ± 0.05 V from that of the stack with no layer, for an unknown cause. So the zero of these shifts is unsure by about that much, and those from the blank were mostly more negative than the measured ones.", "threshold_shift_of_all_cells_V": {"mean": -1.905, "standard_error": 0.092, "cells": 128, "mean_from_the_stack_with_no_layer": -1.495}, "r2SCAN": {"vacuum_step_hafnia_less_silica_eV": 1.319, "slab_gap_eV": 2.034, "highest_filled_state_shares": {"Si": 0.0, "O": 0.9, "Hf": 0.01, "Ba": 0.09}, "lowest_empty_state_shares": {"Si": 0.33, "O": 0.64, "Hf": 0.0, "Ba": 0.03}, "threshold_shift_V": -3.141, "largest_force_left_eV_per_angstrom": 0.031, "dopants": {"Ba": {"effective_coordination_number": 5.0, "oxygen_bond_angstrom": 2.675, "share_of_its_oxygens_on_Si": 0.34, "share_of_its_oxygens_on_Hf": 0.59}}, "Si_O_Si_bridges": 43, "oxygens_on_one_Si": 9, "O_O_bonds": 0}, "structure_from_the_learned_potentials": {"cell_angstrom": [10.5, 10.5, 31.0], "elements": "Si Si Si O O O O O Si O O O O O O O O O Si O Si O O O Si O O O O O Si O Si O O Si Si O Si Si Si O O O Si O O O Si O O Si O Si Si O O O O O O O O Si O O O Si Si O Si Si Hf O O Hf Hf O Hf O O O O O O Hf O Hf O Hf Hf O O Hf Hf O O O O Hf O O Hf O O O O Hf Hf Hf O Hf O O O O O Hf O O O O O Hf O Hf Hf O Hf O O O Hf O Hf O O O O O Hf O O O Ba O Ba Ba O Ba O Ba Ba Ba O Ba O O O O Ba Ba O Ba Ba O O O", "tags": "101000110010010110110100101010110101100011110110011011010001100101011000122122212221121222221212122211121121112211112121112121221111222221211121111111111111111111111111", "positions_angstrom": [[4.697, 8.305, 11.214], [5.356, 6.507, 5.72], [5.467, 1.718, 9.054], [4.18, 5.397, 5.559], [1.628, 4.806, 5.488], [1.114, 8.47, 7.654], [2.736, 1.935, 12.147], [4.583, 8.976, 16.459], [8.049, 5.33, 5.932], [6.78, 2.412, 8.385], [3.186, 8.914, 11.243], [6.089, 2.103, 5.868], [2.906, 4.525, 7.784], [3.071, 8.024, 18.378], [0.042, 10.028, 5.856], [8.685, 2.933, 11.117], [5.292, 4.382, 12.413], [6.75, 5.894, 5.127], [3.013, 5.58, 8.988], [5.84, 9.232, 11.931], [1.043, 8.726, 6.062], [5.319, 8.054, 9.721], [2.514, 9.02, 5.503], [9.442, 9.755, 8.188], [0.612, 1.754, 9.328], [4.476, 9.098, 7.406], [4.654, 6.913, 12.041], [7.927, 3.803, 6.44], [0.928, 9.525, 12.775], [8.487, 1.21, 6.637], [9.696, 4.015, 10.465], [2.205, 1.518, 9.537], [0.017, 8.71, 8.812], [10.486, 4.844, 11.647], [3.513, 2.834, 5.846], [3.176, 2.014, 10.696], [9.136, 1.382, 11.639], [0.571, 7.324, 5.402], [4.574, 1.642, 6.22], [4.758, 7.742, 8.24], [3.094, 8.361, 16.744], [10.266, 1.019, 10.49], [5.823, 0.504, 10.054], [4.51, 2.606, 10.063], [0.358, 5.767, 5.841], [0.306, 3.323, 9.528], [0.801, 9.094, 10.154], [5.62, 6.753, 7.303], [9.351, 6.058, 8.366], [1.63, 5.668, 9.826], [8.867, 5.045, 9.536], [4.083, 9.208, 5.826], [4.189, 5.246, 10.05], [1.392, 5.665, 11.429], [9.804, 0.37, 7.06], [9.624, 7.412, 9.208], [4.896, 7.964, 5.101], [0.142, 5.61, 7.462], [4.504, 1.344, 7.824], [7.992, 0.208, 11.38], [2.701, 5.069, 12.164], [0.369, 1.413, 7.764], [4.37, 0.25, 5.402], [4.296, 5.324, 11.694], [9.456, 5.36, 5.105], [1.138, 7.18, 11.904], [3.315, 7.041, 8.407], [1.568, 8.763, 11.575], [6.352, 0.295, 11.609], [8.207, 6.273, 7.252], [3.06, 4.377, 6.16], [7.349, 2.369, 6.849], [6.392, 3.545, 16.816], [9.953, 5.246, 25.843], [6.456, 8.053, 25.898], [8.021, 7.633, 21.366], [1.207, 9.204, 25.467], [9.955, 10.496, 25.844], [8.204, 3.954, 25.472], [6.845, 9.293, 21.437], [1.205, 7.735, 24.077], [1.203, 5.21, 23.885], [2.954, 5.247, 25.838], [4.167, 9.08, 20.813], [8.321, 2.578, 21.052], [2.955, 1.371, 24.368], [0.029, 3.94, 21.576], [8.207, 9.204, 25.471], [6.452, 2.804, 25.899], [6.454, 1.368, 24.374], [1.204, 3.955, 25.466], [8.202, 2.483, 24.085], [4.996, 1.143, 20.025], [2.956, 6.621, 24.368], [8.391, 4.332, 21.882], [4.713, 10.46, 23.886], [5.566, 1.757, 16.342], [2.956, 8.057, 25.894], [4.71, 5.211, 23.887], [4.705, 3.954, 25.469], [1.399, 8.204, 21.184], [3.014, 6.469, 22.268], [0.833, 9.971, 21.819], [8.206, 7.734, 24.082], [6.225, 3.9, 21.397], [8.087, 2.975, 15.826], [8.204, 5.207, 23.888], [1.118, 5.676, 21.686], [8.022, 5.858, 18.442], [4.726, 0.193, 21.729], [4.707, 7.735, 24.08], [9.953, 1.368, 24.371], [1.124, 0.497, 20.191], [8.301, 5.612, 20.462], [9.454, 9.269, 21.37], [6.54, 6.505, 22.284], [8.204, 10.458, 23.889], [6.538, 2.542, 19.847], [6.454, 5.245, 25.846], [10.104, 1.158, 22.279], [2.854, 3.938, 21.622], [1.701, 2.93, 19.246], [1.203, 10.46, 23.884], [8.189, 0.468, 21.497], [9.958, 8.056, 25.894], [3.074, 7.517, 20.287], [4.708, 9.204, 25.469], [1.203, 2.483, 24.077], [1.477, 2.484, 21.082], [8.0, 7.784, 19.309], [5.467, 4.396, 15.281], [6.511, 5.872, 17.229], [6.456, 6.618, 24.372], [4.705, 2.485, 24.079], [9.954, 6.619, 24.37], [6.455, 10.494, 25.847], [2.956, 10.497, 25.837], [6.43, 1.228, 22.294], [2.953, 2.807, 25.892], [5.19, 3.343, 18.52], [4.6, 5.037, 21.743], [1.637, 5.976, 19.842], [9.955, 2.806, 25.896], [9.814, 6.52, 22.272], [3.321, 1.213, 17.884], [1.875, 9.43, 16.55], [5.531, 6.877, 15.064], [3.17, 4.965, 17.968], [1.953, 2.496, 16.132], [10.248, 3.289, 17.518], [7.757, 3.744, 18.525], [5.987, 9.277, 18.769], [10.356, 7.38, 15.378], [8.675, 7.976, 11.908], [9.649, 5.927, 17.384], [10.289, 9.187, 18.515], [2.86, 1.057, 22.186], [7.659, 0.724, 19.551], [9.399, 9.619, 16.132], [4.513, 6.079, 20.087], [7.444, 0.552, 15.194], [0.786, 0.587, 14.825], [9.408, 1.501, 13.176], [4.006, 2.652, 14.332], [7.674, 4.141, 13.57], [2.857, 6.952, 15.963], [8.26, 6.696, 13.752], [5.993, 1.253, 12.79]]}, "structure_after_r2SCAN": {"cell_angstrom": [10.5, 10.5, 31.0], "elements": "Si Si Si O O O O O Si O O O O O O O O O Si O Si O O O Si O O O O O Si O Si O O Si Si O Si Si Si O O O Si O O O Si O O Si O Si Si O O O O O O O O Si O O O Si Si O Si Si Hf O O Hf Hf O Hf O O O O O O Hf O Hf O Hf Hf O O Hf Hf O O O O Hf O O Hf O O O O Hf Hf Hf O Hf O O O O O Hf O O O O O Hf O Hf Hf O Hf O O O Hf O Hf O O O O O Hf O O O Ba O Ba Ba O Ba O Ba Ba Ba O Ba O O O O Ba Ba O Ba Ba O O O", "tags": "101000110010010110110100101010110101100011110110011011010001100101011000122122212221121222221212122211121121112211112121112121221111222221211121111111111111111111111111", "positions_angstrom": [[4.769, 8.328, 11.195], [5.356, 6.507, 5.72], [5.446, 1.749, 9.069], [4.18, 5.397, 5.559], [1.628, 4.806, 5.488], [1.114, 8.47, 7.654], [2.811, 1.986, 12.222], [5.061, 9.493, 16.291], [8.049, 5.33, 5.932], [6.78, 2.412, 8.385], [3.262, 8.952, 11.185], [6.089, 2.103, 5.868], [2.906, 4.525, 7.784], [3.591, 8.784, 18.329], [0.042, 10.028, 5.856], [8.756, 2.972, 11.096], [5.468, 4.411, 12.289], [6.75, 5.894, 5.127], [3.052, 5.574, 8.994], [5.894, 9.261, 11.911], [1.043, 8.726, 6.062], [5.362, 8.075, 9.687], [2.514, 9.02, 5.503], [9.442, 9.755, 8.188], [0.656, 1.73, 9.336], [4.476, 9.098, 7.406], [4.717, 6.935, 12.001], [7.927, 3.803, 6.44], [1.016, 9.542, 12.747], [8.487, 1.21, 6.637], [9.802, 4.024, 10.466], [2.229, 1.433, 9.614], [0.017, 8.71, 8.812], [10.587, 4.842, 11.66], [3.513, 2.834, 5.846], [3.198, 2.009, 10.751], [9.144, 1.418, 11.597], [0.571, 7.324, 5.402], [4.574, 1.642, 6.22], [4.758, 7.742, 8.24], [3.588, 8.882, 16.665], [10.25, 0.994, 10.441], [5.747, 0.532, 10.072], [4.474, 2.656, 10.037], [0.358, 5.767, 5.841], [0.413, 3.309, 9.544], [0.837, 9.057, 10.141], [5.62, 6.753, 7.303], [9.351, 6.058, 8.366], [1.681, 5.649, 9.837], [8.946, 5.013, 9.518], [4.083, 9.208, 5.826], [4.272, 5.275, 10.001], [1.496, 5.665, 11.448], [9.804, 0.37, 7.06], [9.615, 7.419, 9.189], [4.896, 7.964, 5.101], [0.142, 5.61, 7.462], [4.504, 1.344, 7.824], [7.964, 0.31, 11.29], [2.825, 5.058, 12.14], [0.369, 1.413, 7.764], [4.37, 0.25, 5.402], [4.417, 5.344, 11.648], [9.456, 5.36, 5.105], [1.281, 7.186, 11.906], [3.315, 7.041, 8.407], [1.663, 8.772, 11.554], [6.346, 0.341, 11.614], [8.207, 6.273, 7.252], [3.06, 4.377, 6.16], [7.349, 2.369, 6.849], [6.813, 3.992, 16.751], [10.53, 5.835, 25.743], [7.033, 8.642, 25.798], [8.602, 8.185, 21.263], [1.784, 9.793, 25.367], [10.532, 11.085, 25.744], [8.781, 4.542, 25.372], [7.446, 9.855, 21.351], [1.782, 8.323, 23.977], [1.78, 5.798, 23.785], [3.531, 5.835, 25.739], [4.778, 9.625, 20.78], [8.898, 3.139, 20.934], [3.532, 1.959, 24.269], [0.606, 4.533, 21.494], [8.784, 9.792, 25.372], [7.029, 3.392, 25.799], [7.031, 1.956, 24.274], [1.781, 4.543, 25.367], [8.779, 3.071, 23.985], [5.55, 1.644, 19.916], [3.533, 7.209, 24.269], [8.967, 4.873, 21.799], [5.29, 11.048, 23.786], [5.923, 2.216, 16.342], [3.533, 8.645, 25.794], [5.287, 5.799, 23.787], [5.282, 4.543, 25.369], [1.965, 8.808, 21.116], [3.587, 7.063, 22.159], [1.434, 10.591, 21.72], [8.782, 8.322, 23.983], [6.785, 4.471, 21.306], [8.457, 3.334, 15.717], [8.781, 5.796, 23.789], [1.678, 6.282, 21.6], [8.508, 6.337, 18.352], [5.294, 0.765, 21.655], [5.284, 8.323, 23.981], [10.53, 1.957, 24.272], [1.745, 1.081, 20.067], [8.868, 6.123, 20.357], [10.047, 9.853, 21.219], [7.094, 7.08, 22.167], [8.781, 11.046, 23.789], [7.068, 3.074, 19.798], [7.031, 5.833, 25.746], [10.69, 1.746, 22.168], [3.454, 4.529, 21.476], [2.194, 3.543, 19.138], [1.78, 11.048, 23.785], [8.772, 1.028, 21.393], [10.535, 8.644, 25.795], [3.63, 8.133, 20.215], [5.285, 9.793, 25.37], [1.78, 3.072, 23.978], [2.047, 3.102, 20.99], [8.537, 8.29, 19.2], [5.89, 4.782, 15.169], [6.966, 6.322, 17.154], [7.033, 7.206, 24.273], [5.282, 3.073, 23.98], [10.531, 7.208, 24.271], [7.032, 11.083, 25.748], [3.533, 11.085, 25.738], [7.001, 1.816, 22.168], [3.53, 3.395, 25.793], [5.674, 3.862, 18.486], [5.205, 5.665, 21.643], [2.178, 6.613, 19.754], [10.532, 3.394, 25.796], [10.376, 7.117, 22.162], [3.71, 1.671, 17.908], [2.3, 9.834, 16.351], [5.972, 7.311, 15.062], [3.694, 5.485, 18.003], [2.274, 2.783, 16.012], [10.668, 3.675, 17.449], [8.234, 4.235, 18.412], [6.523, 9.82, 18.721], [10.873, 7.81, 15.349], [8.93, 8.283, 11.983], [10.126, 6.34, 17.288], [10.84, 9.629, 18.487], [3.422, 1.636, 22.084], [8.222, 1.266, 19.444], [9.785, 9.989, 16.066], [5.069, 6.696, 19.973], [7.723, 0.847, 15.245], [1.111, 0.926, 14.689], [9.478, 1.463, 13.119], [4.331, 2.942, 14.356], [7.918, 4.448, 13.516], [3.376, 7.397, 16.025], [8.483, 6.974, 13.73], [6.01, 1.292, 12.799]]}, "run_times": ["melt and quench of 2 cells with the learned potential PET-MAD, 64 runs (168 atoms): 2,013 to 5,289 s each on 4 vCPUs (AMD EPYC, Intel Xeon).", "r²SCAN relaxation, 127 runs (168 atoms): 137 to 1,746 s each on 16 vCPUs (AMD EPYC, Intel Xeon).", "HSE06 single point, 4 runs (168 atoms): 495 to 1,125 s each on 16 vCPUs (AMD EPYC, Intel Xeon).", "r²SCAN relaxation (168 atoms): 643 s on 16 vCPUs (AMD EPYC)."]}